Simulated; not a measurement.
{"series": "Wet etching of GeCl(OH)₂–OGeH₃, with 3 further water molecules", "what_changes": "the etchant", "about": "These values are gathered from the members' own records, and the series may have further members that aren't given here. A pair of members is compared in the methods that have both. The methods disagree on it if two put it in opposite orders, each by more than any stated margin, and it's otherwise too close to tell if one is within that margin. Signs are counted likewise. A percentage is null where the mean size is within the margin. Agreement between methods doesn't show that they're right.", "quantities": [{"quantity": "the free-energy barrier at 25 °C, in kJ/mol, as the largest rise from the separate reactants, their complex or an intermediate", "methods_and_checks": ["Each cluster is a free molecule, whose name gives the bond that breaks after a dash, or as atoms 1 and 2 of its SMILES, and one step's rate isn't a film's etch rate. The functionals' values are def2-TZVPD single points by PySCF 2.15.1, in SMD water unless another continuum is named, on B3LYP-D4's structures, which a learned potential proposed, and with B3LYP-D4's vibrations. Any CCSD(T) is Psi4 1.11's DLPNO, with MP2's correction to the basis limit and ωB97M-V's solvation. The separate reactants are the cluster alone, and the etchant with its waters, each at 1 mol/L but for water, which is pure. Every method's barrier is along the path whose top is the lowest found by ωB97M-V, though it may start from a minimum beside that path, and every method's highest free energy is on that same path, which needn't be the lowest by the other methods. These calculations missed their check against measurements. ωB97M-V's barriers are 13 kJ/mol (17%) off on average for molecules in water, and order 49 of 53 clearly different pairs rightly, but its differences are about as far off as the measured ones are large. Against films' etch rates it's 27 kJ/mol (30%) off for Si, Ge and their compounds, and 44 (54%) too low for metals' oxides. It orders only 24 of 35 clear pairs of films rightly, and wrongly makes nitride faster than silica in dilute HF, and Ge slower than Si in H₂O₂.", {"for": ["OH⁻", "H₃O⁺ (hydrolysis)"], "about": "Water's own path also runs in such a bath, so a barrier above water's doesn't mean that this etchant slows the step."}, {"for": ["HF with H₃O⁺", "HCl"], "about": "The etchant's parts start together, and the cost of bringing them together from a dilute bath is left out."}], "members": [{"member": "water", "note": "Associative.", "ωB97M-V": 28.2, "PBE0-D3(BJ)": 30.5, "r²SCAN-D4": 26.0, "LC-ωPBE-D3(BJ)": 32.3, "ωB97M-V in C-PCM": 22.1}, {"member": "OH⁻", "note": "Associative.", "ωB97M-V": 60.6, "PBE0-D3(BJ)": 56.4, "r²SCAN-D4": 56.1, "LC-ωPBE-D3(BJ)": 58.4, "ωB97M-V in C-PCM": 64.6}, {"member": "H₃O⁺ (hydrolysis)", "note": "Associative.", "ωB97M-V": 52.4, "PBE0-D3(BJ)": 51.7, "r²SCAN-D4": 47.7, "LC-ωPBE-D3(BJ)": 58.0, "ωB97M-V in C-PCM": 59.8}, {"member": "HF", "note": "Associative.", "ωB97M-V": 32.4, "PBE0-D3(BJ)": 37.3, "r²SCAN-D4": 30.5, "LC-ωPBE-D3(BJ)": 39.2, "ωB97M-V in C-PCM": 35.0}, {"member": "F⁻", "note": "Associative.", "ωB97M-V": 62.5, "PBE0-D3(BJ)": 60.7, "r²SCAN-D4": 47.5, "LC-ωPBE-D3(BJ)": 64.1, "ωB97M-V in C-PCM": 57.4}, {"member": "HF₂⁻", "note": "Associative.", "ωB97M-V": 36.2, "PBE0-D3(BJ)": 37.9, "r²SCAN-D4": 34.5, "LC-ωPBE-D3(BJ)": 43.6, "ωB97M-V in C-PCM": 43.6}, {"member": "HF with H₃O⁺", "note": "Associative. Its zero leaves out the coming together of HF and H₃O⁺ from a dilute bath, whose free energy is +21 kJ/mol by ωB97M-V at 1 mol/L, from three waters round each.", "ωB97M-V": 37.6, "PBE0-D3(BJ)": 41.3, "r²SCAN-D4": 35.3, "LC-ωPBE-D3(BJ)": 44.5, "ωB97M-V in C-PCM": 49.5}, {"member": "H₃PO₄", "note": "Associative.", "ωB97M-V": 29.1, "PBE0-D3(BJ)": 25.2, "r²SCAN-D4": 27.5, "LC-ωPBE-D3(BJ)": 28.4, "ωB97M-V in C-PCM": 38.1}, {"member": "HCl", "note": "Associative. Its zero leaves out the coming together of Cl⁻ and H₃O⁺ from a dilute bath, whose free energy is +22 kJ/mol by ωB97M-V at 1 mol/L, from three waters round each.", "ωB97M-V": 32.4, "PBE0-D3(BJ)": 35.8, "r²SCAN-D4": 35.6, "LC-ωPBE-D3(BJ)": 37.9, "ωB97M-V in C-PCM": 29.1}, {"member": "H₂O₂, keeping its O–O bond", "note": "Associative. Its record lists a doubt.", "ωB97M-V": 48.8, "PBE0-D3(BJ)": 51.8, "r²SCAN-D4": 43.1, "LC-ωPBE-D3(BJ)": 55.7, "ωB97M-V in C-PCM": 45.4}], "agreement": {"margin": 4.0, "all methods": {"on_each_member's_sign": {"agree": 10, "disagree": 0}, "on_each_pair's_order": {"agree": 29, "disagree": 5, "too_close_to_tell": 11}}, "PBE0-D3(BJ) against ωB97M-V": {"on_each_member's_sign": {"agree": 10, "disagree": 0}, "on_each_pair's_order": {"agree": 35, "disagree": 0, "too_close_to_tell": 10}, "mean_difference": 0.84, "mean_absolute_difference_as_percent_of_the_mean_size": 7.0, "mean_absolute_difference_in_changes_between_members_as_percent_of_their_mean_size": 25.4}, "r²SCAN-D4 against ωB97M-V": {"on_each_member's_sign": {"agree": 10, "disagree": 0}, "on_each_pair's_order": {"agree": 34, "disagree": 0, "too_close_to_tell": 11}, "mean_difference": -3.64, "mean_absolute_difference_as_percent_of_the_mean_size": 10.2, "mean_absolute_difference_in_changes_between_members_as_percent_of_their_mean_size": 31.7}, "LC-ωPBE-D3(BJ) against ωB97M-V": {"on_each_member's_sign": {"agree": 10, "disagree": 0}, "on_each_pair's_order": {"agree": 34, "disagree": 0, "too_close_to_tell": 11}, "mean_difference": 4.19, "mean_absolute_difference_as_percent_of_the_mean_size": 11.4, "mean_absolute_difference_in_changes_between_members_as_percent_of_their_mean_size": 25.6}, "ωB97M-V in C-PCM against ωB97M-V": {"on_each_member's_sign": {"agree": 10, "disagree": 0}, "on_each_pair's_order": {"agree": 33, "disagree": 1, "too_close_to_tell": 11}, "mean_difference": 2.44, "mean_absolute_difference_as_percent_of_the_mean_size": 14.3, "mean_absolute_difference_in_changes_between_members_as_percent_of_their_mean_size": 51.2}}}, {"quantity": "the path's highest free energy above the separate reactants at 25 °C, in kJ/mol", "methods_and_checks": ["Each cluster is a free molecule, whose name gives the bond that breaks after a dash, or as atoms 1 and 2 of its SMILES, and one step's rate isn't a film's etch rate. The functionals' values are def2-TZVPD single points by PySCF 2.15.1, in SMD water unless another continuum is named, on B3LYP-D4's structures, which a learned potential proposed, and with B3LYP-D4's vibrations. Any CCSD(T) is Psi4 1.11's DLPNO, with MP2's correction to the basis limit and ωB97M-V's solvation. The separate reactants are the cluster alone, and the etchant with its waters, each at 1 mol/L but for water, which is pure. Every method's barrier is along the path whose top is the lowest found by ωB97M-V, though it may start from a minimum beside that path, and every method's highest free energy is on that same path, which needn't be the lowest by the other methods. These calculations missed their check against measurements. ωB97M-V's barriers are 13 kJ/mol (17%) off on average for molecules in water, and order 49 of 53 clearly different pairs rightly, but its differences are about as far off as the measured ones are large. Against films' etch rates it's 27 kJ/mol (30%) off for Si, Ge and their compounds, and 44 (54%) too low for metals' oxides. It orders only 24 of 35 clear pairs of films rightly, and wrongly makes nitride faster than silica in dilute HF, and Ge slower than Si in H₂O₂.", {"for": ["OH⁻", "H₃O⁺ (hydrolysis)"], "about": "Water's own path also runs in such a bath, so a barrier above water's doesn't mean that this etchant slows the step."}, {"for": ["HF with H₃O⁺", "HCl"], "about": "The etchant's parts start together, and the cost of bringing them together from a dilute bath is left out."}], "members": [{"member": "water", "ωB97M-V": 28.2, "PBE0-D3(BJ)": 30.5, "r²SCAN-D4": 26.0, "LC-ωPBE-D3(BJ)": 32.3, "ωB97M-V in C-PCM": 22.1}, {"member": "OH⁻", "ωB97M-V": 18.1, "PBE0-D3(BJ)": 18.1, "r²SCAN-D4": 7.8, "LC-ωPBE-D3(BJ)": 23.7, "ωB97M-V in C-PCM": 6.8}, {"member": "H₃O⁺ (hydrolysis)", "ωB97M-V": 52.4, "PBE0-D3(BJ)": 51.7, "r²SCAN-D4": 47.7, "LC-ωPBE-D3(BJ)": 58.0, "ωB97M-V in C-PCM": 59.8}, {"member": "HF", "ωB97M-V": 32.4, "PBE0-D3(BJ)": 37.3, "r²SCAN-D4": 30.5, "LC-ωPBE-D3(BJ)": 39.2, "ωB97M-V in C-PCM": 35.0}, {"member": "F⁻", "ωB97M-V": 52.3, "PBE0-D3(BJ)": 57.0, "r²SCAN-D4": 33.0, "LC-ωPBE-D3(BJ)": 64.1, "ωB97M-V in C-PCM": 33.5}, {"member": "HF₂⁻", "ωB97M-V": 36.2, "PBE0-D3(BJ)": 37.9, "r²SCAN-D4": 28.6, "LC-ωPBE-D3(BJ)": 43.6, "ωB97M-V in C-PCM": 36.2}, {"member": "HF with H₃O⁺", "ωB97M-V": 37.6, "PBE0-D3(BJ)": 41.3, "r²SCAN-D4": 35.3, "LC-ωPBE-D3(BJ)": 44.5, "ωB97M-V in C-PCM": 49.5}, {"member": "H₃PO₄", "ωB97M-V": 29.1, "PBE0-D3(BJ)": 25.2, "r²SCAN-D4": 22.1, "LC-ωPBE-D3(BJ)": 28.4, "ωB97M-V in C-PCM": 32.0}, {"member": "HCl", "ωB97M-V": 32.4, "PBE0-D3(BJ)": 35.8, "r²SCAN-D4": 35.6, "LC-ωPBE-D3(BJ)": 37.9, "ωB97M-V in C-PCM": 29.1}, {"member": "H₂O₂, keeping its O–O bond", "ωB97M-V": 48.8, "PBE0-D3(BJ)": 51.8, "r²SCAN-D4": 43.1, "LC-ωPBE-D3(BJ)": 55.7, "ωB97M-V in C-PCM": 45.4}], "agreement": {"margin": 4.0, "all methods": {"on_each_member's_sign": {"agree": 10, "disagree": 0}, "on_each_pair's_order": {"agree": 26, "disagree": 7, "too_close_to_tell": 12}}, "PBE0-D3(BJ) against ωB97M-V": {"on_each_member's_sign": {"agree": 10, "disagree": 0}, "on_each_pair's_order": {"agree": 34, "disagree": 0, "too_close_to_tell": 11}, "mean_difference": 1.91, "mean_absolute_difference_as_percent_of_the_mean_size": 7.7, "mean_absolute_difference_in_changes_between_members_as_percent_of_their_mean_size": 23.7}, "r²SCAN-D4 against ωB97M-V": {"on_each_member's_sign": {"agree": 10, "disagree": 0}, "on_each_pair's_order": {"agree": 30, "disagree": 0, "too_close_to_tell": 15}, "mean_difference": -5.78, "mean_absolute_difference_as_percent_of_the_mean_size": 17.5, "mean_absolute_difference_in_changes_between_members_as_percent_of_their_mean_size": 51.0}, "LC-ωPBE-D3(BJ) against ωB97M-V": {"on_each_member's_sign": {"agree": 10, "disagree": 0}, "on_each_pair's_order": {"agree": 35, "disagree": 0, "too_close_to_tell": 10}, "mean_difference": 5.99, "mean_absolute_difference_as_percent_of_the_mean_size": 16.7, "mean_absolute_difference_in_changes_between_members_as_percent_of_their_mean_size": 24.8}, "ωB97M-V in C-PCM against ωB97M-V": {"on_each_member's_sign": {"agree": 10, "disagree": 0}, "on_each_pair's_order": {"agree": 30, "disagree": 2, "too_close_to_tell": 13}, "mean_difference": -1.81, "mean_absolute_difference_as_percent_of_the_mean_size": 18.4, "mean_absolute_difference_in_changes_between_members_as_percent_of_their_mean_size": 79.5}}}, {"quantity": "the free energy of the whole reaction with the neutral reagent, between separate molecules with no explicit water at 25 °C, in kJ/mol", "methods_and_checks": ["Each cluster is a free molecule, whose name gives the bond that breaks after a dash, or as atoms 1 and 2 of its SMILES, and one step's rate isn't a film's etch rate. The functionals' values are def2-TZVPD single points by PySCF 2.15.1, in SMD water unless another continuum is named, on B3LYP-D4's structures, which a learned potential proposed, and with B3LYP-D4's vibrations. Any CCSD(T) is Psi4 1.11's DLPNO, with MP2's correction to the basis limit and ωB97M-V's solvation. The separate reactants are the cluster alone, and the etchant with its waters, each at 1 mol/L but for water, which is pure.", "Against eight measured equilibria, ωB97M-V's net reactions are 28 kJ/mol (109%) too favourable for the four in which HF replaces a borate's OH, and 6 (47%) off on average for the rest.", {"for": ["HF"], "about": "Against the NBS tables (Wagman et al., J. Phys. Chem. Ref. Data 11, Suppl. 2, 1982), ωB97M-V in SMD hydrates a lone HF 14 kJ/mol (43%) too weakly, and a water 4 kJ/mol (16%) too strongly, which by itself makes the side with HF too high."}], "members": [{"member": "water", "ωB97M-V": -1.9, "PBE0-D3(BJ)": -2.5, "r²SCAN-D4": -3.3, "LC-ωPBE-D3(BJ)": -0.6, "CCSD(T)": -0.1, "ωB97M-V in C-PCM": 0.4}, {"member": "HF", "ωB97M-V": -18.7, "PBE0-D3(BJ)": -17.5, "r²SCAN-D4": -21.9, "LC-ωPBE-D3(BJ)": -17.2, "CCSD(T)": -13.1, "ωB97M-V in C-PCM": -14.1}, {"member": "H₃PO₄", "ωB97M-V": 8.8, "PBE0-D3(BJ)": 8.4, "r²SCAN-D4": 9.5, "LC-ωPBE-D3(BJ)": 7.7, "CCSD(T)": 10.8, "ωB97M-V in C-PCM": 14.6}, {"member": "HCl", "ωB97M-V": -25.4, "PBE0-D3(BJ)": -30.9, "r²SCAN-D4": -27.3, "LC-ωPBE-D3(BJ)": -22.9, "CCSD(T)": -22.5, "ωB97M-V in C-PCM": -19.0}, {"member": "H₂O₂, keeping its O–O bond", "ωB97M-V": 22.4, "PBE0-D3(BJ)": 22.6, "r²SCAN-D4": 17.6, "LC-ωPBE-D3(BJ)": 25.8, "CCSD(T)": 22.9, "ωB97M-V in C-PCM": 22.8}], "agreement": {"margin": 4.0, "all methods": {"on_each_member's_sign": {"agree": 4, "disagree": 0, "too_close_to_tell": 1}, "on_each_pair's_order": {"agree": 10, "disagree": 0}}, "PBE0-D3(BJ) against ωB97M-V": {"on_each_member's_sign": {"agree": 4, "disagree": 0, "too_close_to_tell": 1}, "on_each_pair's_order": {"agree": 10, "disagree": 0}, "mean_difference": -1.02, "mean_absolute_difference_as_percent_of_the_mean_size": 10.2, "mean_absolute_difference_in_changes_between_members_as_percent_of_their_mean_size": 11.5}, "r²SCAN-D4 against ωB97M-V": {"on_each_member's_sign": {"agree": 4, "disagree": 0, "too_close_to_tell": 1}, "on_each_pair's_order": {"agree": 10, "disagree": 0}, "mean_difference": -2.12, "mean_absolute_difference_as_percent_of_the_mean_size": 15.5, "mean_absolute_difference_in_changes_between_members_as_percent_of_their_mean_size": 10.4}, "LC-ωPBE-D3(BJ) against ωB97M-V": {"on_each_member's_sign": {"agree": 4, "disagree": 0, "too_close_to_tell": 1}, "on_each_pair's_order": {"agree": 10, "disagree": 0}, "mean_difference": 1.52, "mean_absolute_difference_as_percent_of_the_mean_size": 12.7, "mean_absolute_difference_in_changes_between_members_as_percent_of_their_mean_size": 8.3}, "CCSD(T) against ωB97M-V": {"on_each_member's_sign": {"agree": 4, "disagree": 0, "too_close_to_tell": 1}, "on_each_pair's_order": {"agree": 10, "disagree": 0}, "mean_difference": 2.56, "mean_absolute_difference_as_percent_of_the_mean_size": 16.6, "mean_absolute_difference_in_changes_between_members_as_percent_of_their_mean_size": 9.2}, "ωB97M-V in C-PCM against ωB97M-V": {"on_each_member's_sign": {"agree": 4, "disagree": 0, "too_close_to_tell": 1}, "on_each_pair's_order": {"agree": 10, "disagree": 0}, "mean_difference": 3.9, "mean_absolute_difference_as_percent_of_the_mean_size": 25.3, "mean_absolute_difference_in_changes_between_members_as_percent_of_their_mean_size": 12.6}}}]}